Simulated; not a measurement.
{"formula": "AgICl2", "space_group": "C2/m", "property": "relaxed structure and formation energy", "method": {"name": "r²SCAN+rVV10", "program": "dft"}, "notes": ["A learned potential took the relaxation's first steps, and DFT finished it. No distortion of lower symmetry was looked for, except any that an order of spins or orbitals brings, so the crystal may be unstable against one.", "The values with spin–orbit coupling rest on a further run, with no atom moved. All the others leave it out.", "The hull is built from a list of measured and predicted phases of these elements, in the same method. Most of those were relaxed by a learned potential and then loosely by DFT, which in a few left the potential's cell as it was.", "In our tests the cohesive energies of 22 transition metals missed by 0.4 eV per atom on average, and a compound carries its elements' errors in proportion.", "The formation energy is relative to fcc Ag, solid I₂ and Cl₂ molecules.", "Our list of phases has no other structure of this formula, so none was compared."], "caution": "Some of these results are doubtful; see the notes after them.", "structure": {"cell": {"a": 7.103, "b": 4.081, "c": 7.485, "beta": 92.1}, "sites": [["Ag", "2a", 0, 0, 0], ["I", "2d", 0, 0.5, 0.5], ["Cl", "4i", 0.3402, 0, 0.1839]], "relaxed_in": "r²SCAN+rVV10", "before_relaxation": {"source": "a calculated one from the Alexandria database", "space_group": "C2/m", "cell": {"a": 7.478, "b": 4.208, "c": 7.725, "beta": 96.9}, "sites": [["Ag", "2a", 0, 0, 0], ["I", "2d", 0, 0.5, 0.5], ["Cl", "4i", 0.3589, 0, 0.1763]]}}, "values": {"formation_energy_eV_per_atom": -0.44, "energy_above_hull_meV_per_atom": 31, "cohesive_energy_eV_per_atom": 2.25, "band_gap_eV": 0.9, "gap_is_direct": false, "least_direct_gap_eV": 0.91, "density_g_per_cm3": 4.68, "volume_Å3_per_atom": 27.1, "magnetic_order": "none", "formation_energy_with_spin_orbit_eV_per_atom": -0.447, "band_gap_with_spin_orbit_eV": 0.9, "least_direct_gap_with_spin_orbit_eV": 0.92, "dimensions_of_bonding": 3, "is_polar": false, "nearest_neighbours_Å": {"I–Cl": 2.59, "Ag–Cl": 2.73}, "neighbours": {"Ag": "6 Cl (4 at 2.73 and 2 at 2.74 Å) [AgCl₆ octahedron, angles 83 to 97°]", "I": "2 Cl at 2.59 Å (180° apart)", "Cl": "1 I at 2.59 Å and 3 Ag (2 at 2.73 and 1 at 2.74 Å)"}, "lowest_mixture_of_other_formulas": [{"formula": "Ag3Cl4", "space_group": "P-1", "share_of_atoms": 0.583, "formation_energy_eV_per_atom": -0.66, "structure_is_by_analogy": true}, {"formula": "ICl", "space_group": "P2_1/c", "share_of_atoms": 0.25, "formation_energy_eV_per_atom": -0.251, "structure_is_from": "the Materials Project"}, {"formula": "I3Cl", "space_group": "Pmmn", "share_of_atoms": 0.167, "formation_energy_eV_per_atom": -0.137, "structure_is_by_analogy": true}], "energy_above_that_mixture_meV_per_atom": 31}, "notes_on_the_results": {"notes": ["Through its 6 Cl, Ag shares edges with 6 Ag. That count leaves out I.", "No lower state came from starting with parallel or opposed spins.", "The band gap is indirect, from the zone-boundary point k = (0, 0, 0.5) to a point near k = (0.2, 0, 0.42). At their nearest, the two edges' k-points lie 0.18 Å⁻¹ apart. The least direct gap lies at a point near k = (0.14, 0, 0.44). Here k is in the reciprocal axes of the conventional cell.", "At its size, the gap in r²SCAN+rVV10 is typically 20 to 40% too narrow, by our tests, and can be under half the real one."], "on_the_method": {"known_error": "On compounds with a large volume per atom in our tests, it missed measured formation enthalpies by 0.06 eV per atom and volumes by 1.7% on average. Its competing phases and elements may have used any of our builds. Put on one zero, their energies agreed within 0.13 meV per atom in nine of ten, but about one magnetic run in fifty ended in another state."}}, "run_times": {"relaxation_and_ground_state": ["The learned potential PET-MAD, first guess at the structure, which DFT may not use (4 atoms): 8 s on 4 vCPUs (AMD EPYC).", "r²SCAN+rVV10 single point, 6 runs: from 9 s (4 atoms, 80 k-points, spin-polarised) to 21 s (4 atoms, 384 k-points) on 4 vCPUs (Intel Xeon), summing to 84 s.", "r²SCAN+rVV10 relaxation, 3 runs (4 atoms): from 8 s (96 k-points, 2 steps) to 14 s (80 k-points, 7 steps) on 4 vCPUs (Intel Xeon), summing to 35 s.", "r²SCAN+rVV10 single point with band energies (4 atoms, 243 k-points, bands at 309 k-points): 7 s on 16 vCPUs (Intel Xeon).", "r²SCAN+rVV10 single point with band energies, 2 runs (4 atoms, 243 k-points): 9 s (bands at 11 k-points) and 17 s (bands at 29 k-points) on 4 vCPUs (Intel Xeon).", "r²SCAN+rVV10+SOC single point with band energies (4 atoms, 108 k-points, bands at 13 k-points): 17 s on 4 vCPUs (Intel Xeon).", "Together these used 13 vCPU-minutes."]}}